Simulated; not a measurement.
{"formula": "C5H9NO2PbS", "space_group": "P2_1", "property": "orbital make-up of the electronic states", "method": {"name": "r²SCAN+rVV10, with Löwdin's projections of the states", "program": "our DFT code", "known_error": "In our tests on 61 crystals, our DFT code and VASP agreed within 0.05 eV on a centre and 1 point on a share nine times in ten, but another choice of orbitals often changes a share by 10 to 60% of itself, and typically moves a centre by 0.1 eV, or by 0.3 for an early metal's d and 0.7 for a metal's p."}, "notes": ["Our DFT code projects the states on free atoms' orbitals, made orthogonal by Löwdin's method, and our own script averages over energy, so counts and shares are approximate.", "A shell's centre is the mean energy of the middle 80% of its filled states, over all its element's atoms, and its marks are the means around their 10% and 90% points. Its count includes its share of the bonds, so a formally empty shell has one too.", "What a shell has below the lowest energy that is counted, as in the 2s bands of N, O and F, is left out, so its count can be short.", "Energies are from the valence-band top, and states are counted down to −12 eV, or −17 for Pb 6s. A shell may have gaps between its marks, so its centre is a mean and needn't be a level. Weight in a distant band can pull a mark far out, and the centre too.", "The shares of the highest filled and the lowest empty state are means over any states that are degenerate with them. Those within 0.3 eV can differ, since a flatter band nearby can outweigh that state.", "The rest of the states lies in shells that aren't named, such as most elements' outer s, or in no orbital, as between the atoms.", "These states are calculated without spin–orbit coupling, which would split Pb 6p.", "The remaining notes are on the crystal's structure and ground state.", "The gap in r²SCAN+rVV10 is typically 20 to 30% too narrow, by our tests.", "With spin–orbit coupling a gap in r²SCAN+rVV10 is usually too narrow, so it needn't be nearer the real one than the gap without."], "values": {"filled_shells": {"N 2p": {"electrons_per_atom": 3.9, "centre_eV": -5.62, "lower_mark_eV": -8.5, "upper_mark_eV": -2.0}, "H 1s": {"electrons_per_atom": 0.6, "centre_eV": -5.35, "lower_mark_eV": -8.3, "upper_mark_eV": -2.9}, "Pb 6s": {"electrons_per_atom": 1.9, "centre_eV": -6.29, "lower_mark_eV": -8.7, "upper_mark_eV": -1.1}, "Pb 6p": {"electrons_per_atom": 1.2, "centre_eV": -2.53, "lower_mark_eV": -6.9, "upper_mark_eV": -0.6}, "C 2p": {"electrons_per_atom": 2.6, "centre_eV": -5.24, "lower_mark_eV": -8.3, "upper_mark_eV": -2.7}, "O 2p": {"electrons_per_atom": 4.7, "centre_eV": -3.72, "lower_mark_eV": -7.7, "upper_mark_eV": -1.2}, "S 3p": {"electrons_per_atom": 4.4, "centre_eV": -1.67, "lower_mark_eV": -5.6, "upper_mark_eV": -0.2}}, "shares_within_0.3_eV_of_the_valence_band_top_percent": {"S 3p": 62, "Pb 6s": 11, "O 2p": 10, "Pb 6p": 6, "C 2p": 5, "N 2p": 2, "H 1s": 1, "the rest": 2}, "shares_within_0.3_eV_of_the_conduction_band_bottom_percent": {"Pb 6p": 49, "C 2p": 13, "O 2p": 5, "S 3p": 5, "N 2p": 5, "H 1s": 3, "Pb 6s": 1, "the rest": 18}, "shares_of_the_highest_filled_state_percent": {"S 3p": 64, "Pb 6s": 12, "O 2p": 9, "C 2p": 5, "Pb 6p": 4, "N 2p": 2, "H 1s": 1, "the rest": 2}, "shares_of_the_lowest_empty_state_percent": {"Pb 6p": 52, "C 2p": 13, "O 2p": 6, "N 2p": 5, "S 3p": 3, "H 1s": 2, "the rest": 18}}, "structure": {"cell": {"a": 6.211, "b": 6.139, "c": 10.131, "beta": 108.01}, "sites": [["N", "2a", 0.046, 0.0026, 0.3268], ["H", "2a", 0.0476, 0.6464, 0.8743], ["H", "2a", 0.0471, 0.8471, 0.2899], ["H", "2a", 0.1099, 0.5268, 0.6606], ["H", "2a", 0.2004, 0.9136, 0.0378], ["H", "2a", 0.2258, 0.3012, 0.0078], ["H", "2a", 0.29, 0.7871, 0.2032], ["H", "2a", 0.3455, 0.4803, 0.1486], ["H", "2a", 0.4929, 0.8949, 0.1314], ["H", "2a", 0.4802, 0.7919, 0.9027], ["Pb", "2a", 0.2942, 0.1108, 0.5583], ["C", "2a", 0.0375, 0.3929, 0.2815], ["C", "2a", 0.078, 0.1666, 0.2287], ["C", "2a", 0.3128, 0.1418, 0.2067], ["C", "2a", 0.3245, 0.9198, 0.1414], ["C", "2a", 0.3531, 0.3163, 0.11], ["O", "2a", 0.0199, 0.0462, 0.8015], ["O", "2a", 0.0624, 0.4081, 0.4116], ["S", "2a", 0.4578, 0.6497, 0.6245]], "relaxed_in": "r²SCAN+rVV10", "starting_structure": "a measured one from the Crystallography Open Database"}, "ground_state": {"method": "r²SCAN+rVV10", "program": "our DFT code", "energy_above_hull_meV_per_atom": 123, "magnetic_order": "none"}, "run_times": {"this_property": ["Our DFT code, r²SCAN+rVV10 single point with density of states (38 atoms, 60 k-points, 540-point k-mesh for the density of states): 93 s on 16 vCPUs (AMD EPYC)."]}}